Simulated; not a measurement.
{"formula": "Rb2ThCl4F2", "space_group": "C2/m", "property": "electric field gradients and quadrupole couplings", "method": {"name": "r²SCAN+rVV10", "program": "dft", "known_error": "In our tests on 74 crystals, 83 quadrupole couplings of various elements lay typically 10% from the measured ones, and within 25% four times in five, though small ones can be far off."}, "notes": ["The gradients are for atoms at rest. Vzz is the tensor's principal value of largest size. A coupling is the size of eQVzz/h, for the isotope's tabulated quadrupole moment Q (Stone, IAEA, INDC(NDS)-0833, 2021).", "Spin–orbit coupling is left out, which can move the gradients at and beside Th. In our tests it moved some heavy elements' by next to nothing, and Bi's in Bi₂Se₃ by over half.", "We haven't compared a gradient at Th with measurement, so the known error doesn't cover it.", "The remaining notes are on the crystal's structure and ground state.", "The gap of a halide in r²SCAN+rVV10 is typically 25 to 35% too narrow, by our tests."], "caution": "Some of these results are doubtful; see the notes after them.", "structure": {"cell": {"a": 11.575, "b": 7.648, "c": 5.594, "beta": 100.1}, "sites": [["Rb", "4i", 0.3361, 0, 0.6818], ["Th", "2a", 0, 0, 0], ["Cl", "8j", 0.1076, 0.2613, 0.7891], ["F", "4i", 0.1451, 0, 0.2983]], "relaxed_in": "r²SCAN+rVV10", "starting_structure": "a calculated one, made by putting other elements into a structure from the Materials Project or the Crystallography Open Database and relaxing it with the learned potential PET-OMat"}, "values": {"sites": {"Rb": {"Vzz_1e21_V_per_m2": -2.79, "asymmetry": 0.8, "isotope": "87Rb", "quadrupole_coupling_size_MHz": 9.0, "highest_NQR_line_MHz": 4.95}, "Th": {"Vzz_1e21_V_per_m2": -43.6, "asymmetry": 0.33, "isotope": "229Th", "quadrupole_coupling_size_MHz": 3277, "highest_NQR_line_MHz": 963}, "Cl": {"Vzz_1e21_V_per_m2": -2.86, "asymmetry": 0.9, "Vzz_axis": "at 85° to its shortest bond (to Th)", "isotope": "35Cl", "quadrupole_coupling_size_MHz": 5.65, "highest_NQR_line_MHz": 3.18}, "F": {"Vzz_1e21_V_per_m2": -0.83, "asymmetry": 0.7}}}, "ground_state": {"method": "r²SCAN+rVV10", "program": "dft", "energy_above_hull_meV_per_atom": 70, "magnetic_order": "none"}, "notes_on_the_results": {"notes": ["By Löwdin's projections, Cl's p orbital along the axis of Vzz holds 1.89 electrons, and the two across it 1.83 each on average. These counts move charge from anions to cations, so they compare only between sites with like neighbours, and to about 0.03 electron. In our tests an imbalance of under 0.2 electron followed the gradient poorly.", "Where the asymmetry is near 1, Vzz's sign and axis say little."]}, "run_times": {"this_property": ["r²SCAN+rVV10 single point with electric field gradients (9 atoms, 180 k-points): 5 s on 16 vCPUs (Intel Xeon).", "r²SCAN+rVV10 single point (9 atoms, 180 k-points): 12 s on 16 vCPUs (Intel Xeon).", "Together these used 4.5 vCPU-minutes."]}}